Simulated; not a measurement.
{"formula": "Ba3TiSn2O9", "space_group": "P-3m1", "property": "lattice thermal conductivity", "of": {"temperature_K": 600}, "method": {"name": "the phonons' Boltzmann equation with three-phonon, four-phonon and isotope scattering, and wave-like tunnelling between branches, on forces from r²SCAN", "program": "The DFT code, phono3py 4.13 and FourPhonon 1.3, with our own scripts for the force constants", "known_error": "In our test of r²SCAN near 300 K on 7 crystals with such strongly damped phonons, it was typically a factor of 1.4 from the measured value, and mostly too low."}, "notes": ["The crystal is taken as perfectly ordered, and any mixing of its elements on one kind of site, as in a solid solution, would usually lower the conductivity, and greatly if their masses differ widely.", "The conductivity is a mean over directions, for the perfect lattice as it is at 0 K, whether or not that survives to this temperature.", "The force constants were fitted to the forces in 84 randomly displaced supercells, with Born charges found by perturbation theory with r²SCAN.", "The strongest bonds set the cubic forces' share, which says little of a loosely held atom.", "The carriers' medians are weighted by the heat that each mode carries, and that of the free path needn't be the product of the other two. These medians follow whichever modes still carry the heat, so more scattering can raise them.", "Branches are counted from the lowest at each wavevector.", "The phonons' mesh has 567 wavevectors, and a listed mode's share of the heat is that of all its equivalent wavevectors together. The modes nearest Γ also stand for the longer waves that the mesh misses, so their shares, and those of the lowest frequencies, depend on the mesh.", "Tunnelling between branches is in the conductivity, and is left out of the shares of the heat and of the medians.", "An element's sites are numbered in the order in which the structure lists them.", "Wavevectors q are in the reciprocal axes of the conventional cell.", "The values leave out spin–orbit coupling.", "The remaining notes are on the crystal's structure and ground state.", "In a wide-gap oxide of Ti, V, Nb, Ta, Mo or W, the gap in r²SCAN is typically 0 to 15% below the measured edge of absorption, by our tests."], "caution": "Some of these results are doubtful; see the notes after them.", "values": {"conductivity_W_per_m_K": 3.5, "conductivity_by_axis_W_per_m_K": {"a": 3.5, "b": 3.5, "c": 3.5}, "isotopically_pure_conductivity_W_per_m_K": 3.5, "conductivity_in_100_nm_grains_W_per_m_K": 2.8, "conductivity_by_axis_within_one_100_nm_grain_W_per_m_K": {"a": 2.8, "b": 2.8, "c": 2.8}, "frequency_below_which_heat_is_carried_in_100_nm_grains_cm-1": {"50%": 81, "90%": 268}, "percent_of_heat_by_the_lowest_three_branches_in_100_nm_grains": 59, "lattice_thermal_diffusivity_mm2_per_s": 1.2, "isochoric_heat_capacity_MJ_per_m3_K": 2.87, "heat_carriers": {"median_free_path_nm": 21, "median_speed_km_per_s": 3.3, "median_lifetime_ps": 6.4, "percent_of_heat_capacity_that_carries_half_the_heat": 0.52}, "frequency_below_which_heat_is_carried_cm-1": {"50%": 64, "90%": 235}, "percent_of_heat_by_frequency_cm-1": {"0 to 50": 36, "50 to 100": 33, "100 to 150": 5, "150 to 200": 11, "200 to 250": 5, "250 to 300": 3, "300 to 350": 2, "over 350": 3}, "percent_of_heat_by_branch": {"1": 18, "2": 24, "3": 26, "4": 1, "5": 1, "6": 1, "7 to 45": 29}, "modes_that_carry_the_most_heat": [{"branch": 3, "at": "q = (1/9, 0, 0)", "equivalent_wavevectors": 6, "frequency_cm-1": 49, "speed_km_per_s": 6.3, "lifetime_ps": 17, "percent_of_heat": 9.7}, {"branch": 3, "at": "q = (0, 0, 1/7)", "equivalent_wavevectors": 2, "frequency_cm-1": 45, "speed_km_per_s": 6.5, "lifetime_ps": 22, "percent_of_heat": 4.2}, {"branch": 2, "at": "q = (1/9, 0, 0)", "equivalent_wavevectors": 6, "frequency_cm-1": 29, "speed_km_per_s": 3.8, "lifetime_ps": 21, "percent_of_heat": 4.2}, {"branch": 3, "at": "q = (1/9, 0, 1/7)", "equivalent_wavevectors": 6, "frequency_cm-1": 65, "speed_km_per_s": 6.0, "lifetime_ps": 9.1, "percent_of_heat": 3.8}, {"branch": 1, "at": "q = (0, 1/9, 1/7)", "equivalent_wavevectors": 6, "frequency_cm-1": 39, "speed_km_per_s": 3.6, "lifetime_ps": 19, "percent_of_heat": 3.1}, {"branch": 1, "at": "q = (1/9, 0, 0)", "equivalent_wavevectors": 6, "frequency_cm-1": 28, "speed_km_per_s": 3.6, "lifetime_ps": 17, "percent_of_heat": 3.0}, {"branch": 2, "at": "q = (0, 1/9, 1/7)", "equivalent_wavevectors": 6, "frequency_cm-1": 39, "speed_km_per_s": 3.7, "lifetime_ps": 18, "percent_of_heat": 3.0}, {"branch": 3, "at": "q = (0, 1/9, 1/7)", "equivalent_wavevectors": 6, "frequency_cm-1": 63, "speed_km_per_s": 5.7, "lifetime_ps": 6.8, "percent_of_heat": 2.6}], "heat_capacity_weighted_anharmonic_linewidth_percent_of_frequency": 5.3, "cubic_forces_at_classical_thermal_displacements_percent_of_harmonic": 21, "four_phonon_percent_of_heat_carrying_phonons_scattering": 11, "tunnelling_percent_of_conductivity": 21}, "structure": {"cell": {"a": 5.777, "c": 7.077}, "sites": [["Ba", "1a", 0, 0, 0], ["Ba", "2d", "1/3", "2/3", 0.3347], ["Ti", "1b", 0, 0, 0.5], ["Sn", "2d", "1/3", "2/3", 0.829], ["O", "3e", 0.5, 0, 0], ["O", "6i", 0.1626, 0.8374, 0.6613]], "relaxed_in": "r²SCAN", "starting_structure": "a calculated one from the Alexandria database"}, "ground_state": {"method": "r²SCAN", "program": "dft", "energy_above_hull_meV_per_atom": 0, "magnetic_order": "none"}, "notes_on_the_results": {"notes": ["The conductivity would be 11% higher without four-phonon scattering, and unchanged in the relaxation-time approximation.", "Our own correction for the longest sound waves, which phono3py's mesh samples poorly, gives 13% of the conductivity.", "The grains' walls are taken to scatter every phonon. The conductivity in grains includes 0.74 W/(m K) of tunnelling, which was calculated again with the walls' scattering added to the modes' widths. The values by axis within one grain include tunnelling.", "Tunnelling isn't calculated again for the mean values without four-phonon scattering and with one isotope of each element, but is held at 0.74 W/(m K).", "By the fitted force constants, the lowest optical mode at Γ is 100 cm⁻¹, moving the atoms mostly along c, with 93% of its kinetic energy on Ba (73% on Ba1 and 20% on Ba2); and the lowest mode of the waves that double the cell, at A, is 75 cm⁻¹, moving the atoms mostly perpendicular to c, with 68% of its kinetic energy on Ba (43% on Ba1 and 25% on Ba2) and 23% on Sn. A mode can be low because its atoms are heavy, so these shares needn't show which atom is held most loosely.", "At 600 K its phonons are strongly damped. Heat then also shifts their frequencies, which is left out, and can change the value by a third or more.", "A separate calculation of its harmonic spectrum, by frozen waves, found no imaginary mode at its own wavevectors."]}, "run_times": {"this_property": ["Drawing of randomly displaced supercells: 2 s on 4 vCPUs (AMD EPYC).", "r²SCAN single point, 72 runs: from 7 s (60 atoms, 6 k-points) to 18 s (75 atoms, 9 k-points) on 16 vCPUs (AMD EPYC), summing to 13 min.", "r²SCAN single point, 16 runs (45 atoms): from 16 s (6 k-points) to 23 s (9 k-points) on 4 vCPUs (AMD EPYC), summing to 5.2 min.", "r²SCAN DFPT permittivity and Born charges with their ground state (15 atoms, 4×4×4 k-mesh, further k-points of its own for the field's response): 13 s on 16 vCPUs (AMD EPYC).", "phono3py and FourPhonon, phonon Boltzmann transport with three-phonon scattering and randomly sampled four-phonon processes, after a fit of force constants to given forces (15 atoms, 567 three-phonon q-points): 4.0 min on 16 vCPUs (AMD EPYC).", "Together these used 5.0 vCPU-hours."]}}